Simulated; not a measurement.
{"material": "amorphous Sb₄₉Te₃₂S₁₉", "nominal_atomic_percent": {"S": 19.0, "Sb": 49.0, "Te": 32.0}, "how_its_cells_were_made": "A learned potential (a NEP) cooled 6 melts of about 100 atoms (starting temperature 1200 K) at 0.7 to 2.1 K/ps, under 0.3 GPa, and another, PET-MAD, annealed them. VASP, in r²SCAN+rVV10 without spin, then relaxed each glass's atoms and volume at 0 K. The melts were cooled under a load, which was chosen to bring six trial glasses near their measured densities. So fast a quench leaves more disorder than a real glass has, and the composition may really crystallise or unmix.", "cell": "Number 3 of 6. One cell's values scatter about the glass's.", "atoms_in_the_cell": {"S": 19, "Sb": 48, "Te": 31}, "structure": {"method": "A learned potential's quench, last relaxed in r²SCAN+rVV10 by our DFT code.", "cubic_cell_side_angstrom": 14.682, "positions_angstrom": {"S": [[9.93, 14.44, 8.98], [9.05, 9.43, 8.14], [10.86, 10.57, 5.24], [2.99, 3.03, 1.6], [1.55, 8.91, 12.68], [13.04, 4.47, 13.21], [8.79, 7.33, 1.08], [6.9, 4.7, 2.43], [0.01, 12.74, 1.7], [6.1, 0.93, 8.12], [0.38, 6.99, 0.66], [5.79, 6.02, 14.16], [9.7, 10.8, 2.1], [13.99, 7.55, 6.79], [6.21, 2.16, 0.14], [10.7, 7.01, 6.06], [1.87, 0.69, 6.96], [3.11, 2.47, 10.1], [4.42, 12.91, 6.38]], "Sb": [[6.29, 7.11, 1.65], [9.94, 14.06, 4.17], [10.03, 8.84, 3.57], [8.93, 6.53, 11.03], [11.32, 1.42, 7.79], [1.09, 2.74, 8.19], [13.91, 12.4, 12.53], [1.38, 0.29, 3.54], [0.72, 8.68, 3.92], [11.69, 13.77, 11.17], [2.81, 2.79, 4.06], [14.55, 3.92, 1.56], [9.42, 10.4, 10.46], [11.13, 5.58, 14.22], [8.58, 5.55, 4.11], [14.52, 6.5, 12.91], [1.76, 7.09, 9.02], [4.37, 14.35, 9.31], [4.75, 2.29, 12.79], [6.59, 11.36, 3.09], [12.76, 11.74, 3.7], [8.4, 1.56, 10.28], [11.75, 8.97, 7.06], [3.5, 10.21, 11.83], [7.52, 4.22, 14.56], [2.99, 12.32, 13.83], [4.63, 4.19, 9.29], [11.29, 8.18, 10.74], [2.8, 7.18, 0.25], [1.52, 13.9, 11.86], [6.08, 0.05, 5.75], [13.2, 14.4, 0.61], [13.55, 1.52, 2.9], [0.63, 10.79, 14.67], [0.1, 13.83, 7.84], [8.46, 6.97, 8.13], [3.8, 6.38, 11.02], [5.66, 10.68, 7.14], [12.71, 5.66, 7.67], [8.78, 9.58, 14.68], [5.01, 6.89, 5.89], [10.71, 3.56, 3.98], [3.83, 11.89, 3.98], [2.73, 0.65, 0.98], [8.23, 0.47, 2.07], [14.23, 10.26, 10.64], [0.85, 4.93, 4.1], [8.34, 14.05, 13.99]], "Te": [[10.19, 3.64, 9.5], [0.19, 11.04, 5.44], [0.44, 1.17, 13.73], [2.74, 5.29, 7.0], [13.03, 9.2, 2.4], [12.28, 11.79, 9.14], [2.27, 4.9, 12.98], [7.42, 8.8, 11.81], [9.81, 1.47, 12.78], [11.83, 8.33, 13.54], [3.26, 9.41, 6.19], [2.04, 11.25, 9.62], [3.37, 6.15, 2.93], [7.21, 8.84, 4.56], [9.08, 1.68, 5.62], [10.38, 12.16, 13.31], [5.1, 14.09, 2.6], [12.26, 5.58, 2.2], [5.74, 7.78, 8.56], [5.99, 10.22, 0.47], [6.73, 3.89, 11.47], [13.76, 1.15, 9.73], [10.08, 2.54, 1.43], [14.6, 5.18, 9.92], [5.64, 14.46, 11.87], [2.54, 9.81, 1.99], [5.76, 11.79, 9.76], [7.01, 4.51, 6.16], [12.78, 14.14, 5.92], [13.64, 3.44, 6.1], [8.06, 12.68, 5.78]]}}, "density": {"method": "The volume that VASP's r²SCAN+rVV10 gave after the learned potential's quench.", "known_error": "It was about 4% under the measured density in 32 chalcogenide glasses and films.", "g_per_cm3": 5.46}, "thermal_conductivity": {"method": "Calculated by the harmonic theory of Allen and Feldman, in r²SCAN+rVV10 without spin, by our plane-wave PAW DFT code. That relaxed the cell's atoms again at its volume, to 0.003 eV/Å, and found its force constants by perturbation theory, at 300 eV and Γ. They were interpolated to 4×4×4 wavevectors, with the long-ranged forces of the Born charges. A mode's diffusivity sums its couplings to the others by the heat flux, and we gave that sum's delta function a Gaussian's standard deviation of 0.33 meV, which is four spacings of the lower half of the modes. The modes have Bose–Einstein statistics, and the structure is frozen at every temperature. Anharmonicity, the long free paths of sound waves, any electrons' heat and a film's interfaces are left out.", "known_error": "It usually reads low, and it failed its check on changes. For about 35 chalcogenide glasses and films at room temperature, it gave a median of about 0.75 of the measured value, and 0.6 to 1.15 for eight in ten. Most bulk selenides read about 0.7, as did Ge₂Sb₂Te₅, the best-measured film, while one laboratory's films and two Te-rich glasses mostly read high. It followed the changes among bulk Ge–Ga–Se glasses, but among like tellurides it did worse than assuming none. Other temperatures are unchecked, and many such glasses soften or crystallise below 600 K.", "at_300_k_w_per_m_k": 0.182, "along_x_y_and_z_at_300_k_w_per_m_k": [0.179, 0.168, 0.2], "by_temperature_w_per_m_k": {"100 K": 0.165, "150 K": 0.175, "200 K": 0.179, "250 K": 0.181, "300 K": 0.182, "400 K": 0.183, "500 K": 0.184, "600 K": 0.184}}, "dielectric_response": {"method": "Perturbation theory in r²SCAN+rVV10 by our DFT code, on one shifted k-point, with the ions' part from the harmonic modes at Γ. One soft mode can dominate that part in a cell.", "known_error": "These weren't checked against measurements, and defect levels in a quenched cell's gap can inflate them. In 99 chalcogenide cells the electronic constant was a median 6% above that of a method in VASP, and the static one 9%. In this cell, the program warned that the k-points may be too few for this response.", "electronic_dielectric_constant": 17.9, "static_dielectric_constant": 54.4, "mean_born_charges_e": {"S": -3.07, "Sb": 2.88, "Te": -2.58}}, "notes_on_the_results": {"remarks": ["2 of the 6 melts showed Bragg peaks at first, and ended amorphous only when cooled again, faster."]}, "run_times": ["r²SCAN+rVV10 relaxation, perturbation theory with a field and Allen–Feldman sums in our DFT code (98 atoms): 922 s on 16 vCPUs (AMD EPYC)."]}